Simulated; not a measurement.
{"material": "amorphous Ba₀.₉Ta₀.₁O₁.₁₅ on monolayer MoTe₂", "family": "amorphous insulators on monolayer channels", "design": {"channel": "MoTe2", "host": "Ba", "guest": "Ta", "share": 0.1, "nitrogen": 0}, "what": "one periodic stack of amorphous Ba₀.₉Ta₀.₁O₁.₁₅ and monolayer MoTe₂, with two interfaces", "formula": "Ba51Mo12Ta6H8O70Te24", "method": "A stack is periodic, with one perfect trigonal prismatic sheet of 12 formula units between the two faces of a film of the insulator. The film was melted and quenched alone by the learned potential PET-MAD, with every mass set to 25 u, and four hydrogens on each face, which extra anions balance (two H₂O in an oxide). Restraints kept it within 21 Å, the anions apart, and each hydrogen on an anion near its face. That potential, with D3's dispersion, laid the sheet on the film and set the stack's height. Then r²SCAN+rVV10 relaxed its atoms for up to about eight steps at Γ, and r²SCAN at one other k-point lined up the sheet and the film's middle by the potentials at their atoms. The insulator's edges are medians over 6 cells of the glass alone, which PET-MAD quenched and r²SCAN relaxed. They are from PBE0 with 1/ε∞ of exact exchange, in one snapshot of PET-MAD's zero-point and 300 K vibrations. The sheet is cut from the 2H crystal, as r²SCAN+rVV10 relaxes that. Its edges are the free sheet's in HSE06, each moved as spin–orbit coupling moves r²SCAN's. The code is our DFT code, but for the crystal, the spin–orbit shifts and the glass's ε∞, which are VASP's.", "check_against_measurements": {"summary": "This method failed its check, against 20 barriers for holes by photoemission on MoS₂ and WS₂ of one or more layers. A change of insulator was 1.31 eV off (root mean square), where 0.5 was allowed and predicting no change gives 1.28. The values were 1.0 eV off, and the worst, one each of TiO₂ and ZnO, 2.5 eV. Three changes of channel on silica were 0.95 eV off, against 0.57. Six conduction edges by internal photoemission were from 0.4 eV too low to 1.4 eV too high. These figures are from before hydrogen was tethered to the anions in the melt. The channel's gap, which the barrier for electrons subtracts, is unchecked, as are the density, the permittivity and the bonds.", "properties": {}}, "caveats": ["The barriers rest on the dipoles of the film's faces, which the potential and the assumed amount of hydrogen set, and the standard errors leave that out. The potential feels no long-range field, and nothing keeps a film unpolarised. So a stack's barriers are for the film's middle, between faces whose own can differ by 2 eV. An insulator that is grown on a sheet may meet it quite differently, and its screening of the sheet's gap isn't included.", "A stack has a gap if r²SCAN gives it over 0.3 eV at its one k-point. The others are averaged in, and the mean is unsound if they are the majority.", "By our own rule, a cell is partly crystallised if its cations' strongest Bragg peak is over half a perfect crystal's. Glassy ones have 0.15 to 0.4 of it, and some lie between.", "The hybrid's gaps of these glasses can miss those of real films by about 2 eV either way. Silica's is 9.9 eV against a measured 8.9 (Afanas'ev and Stesmans, 2000).", "The quick quench leaves defects in some films, such as molecules of water, or silicon with under four anions."], "this_stack": {"electron_barrier_ev": null, "hole_barrier_ev": null, "r2scan_gap_at_one_k_point_ev": 0.025}, "mean_of_all_stacks": {"electron_barrier_ev": null, "hole_barrier_ev": null, "percent_with_a_gap": 18.75}, "partly_crystallised": false, "strongest_bragg_peak_of_the_cations": 0.279, "closest_pair_across_without_hydrogen": {"atoms": "Te–O", "angstrom": 3.27}, "hydrogens_on_no_anion": 0, "oxygens_with_two_or_more_hydrogens": 0, "quench_ps": 15.6, "structure_from_learned_potential": {"lattice_angstrom": [[12.271, 0.0, 0.0], [-6.135, 10.627, 0.0], [0.0, 0.0, 29.651]], "sites_fractional": [["Mo", 0.1851, 0.6764, 0.051], ["Te", 0.8543, 0.3431, 0.9909], ["Te", 0.8501, 0.3419, 0.1115], ["Mo", 0.3479, 0.0043, 0.0496], ["Te", 0.0181, 0.6751, 0.9902], ["Te", 0.0178, 0.6752, 0.1114], ["Mo", 0.1865, 0.1776, 0.0511], ["Te", 0.8562, 0.8471, 0.9907], ["Te", 0.852, 0.8421, 0.111], ["Mo", 0.3482, 0.503, 0.0506], ["Te", 0.018, 0.1756, 0.9912], ["Te", 0.017, 0.174, 0.1123], ["Mo", 0.5185, 0.8477, 0.0496], ["Te", 0.1834, 0.5067, 0.9917], ["Te", 0.1854, 0.5096, 0.112], ["Mo", 0.5153, 0.3463, 0.0493], ["Te", 0.1842, 0.0096, 0.9897], ["Te", 0.1859, 0.0089, 0.111], ["Mo", 0.6919, 0.6753, 0.0493], ["Te", 0.3482, 0.3405, 0.988], ["Te", 0.3513, 0.3424, 0.1122], ["Mo", 0.849, 0.0097, 0.0512], ["Te", 0.5191, 0.6747, 0.9913], ["Te", 0.5227, 0.677, 0.1059], ["Mo", 0.6876, 0.1745, 0.0501], ["Te", 0.3492, 0.8401, 0.9886], ["Te", 0.3517, 0.8423, 0.1112], ["Mo", 0.8511, 0.5091, 0.0508], ["Te", 0.5169, 0.1746, 0.9903], ["Te", 0.5171, 0.1769, 0.1065], ["Mo", 0.0196, 0.8425, 0.051], ["Te", 0.6855, 0.5066, 0.9887], ["Te", 0.6839, 0.5081, 0.1106], ["Mo", 0.0178, 0.3411, 0.0522], ["Te", 0.6855, 0.0098, 0.9887], ["Te", 0.6828, 0.0088, 0.1119], ["O", 0.8145, 0.5412, 0.4419], ["Ba", 0.4409, 0.6655, 0.2144], ["Ba", 0.8521, 0.1606, 0.6492], ["Ba", 0.1418, 0.3025, 0.5912], ["O", 0.2294, 0.5088, 0.4], ["Ba", 0.9504, 0.4473, 0.4026], ["O", 0.6484, 0.5694, 0.6005], ["O", 0.5931, 0.5042, 0.4782], ["Ba", 0.7122, 0.0433, 0.399], ["Ta", 0.6559, 0.3938, 0.4517], ["Ba", 0.3781, 0.7622, 0.4133], ["O", 0.4424, 0.2041, 0.8687], ["Ta", 0.972, 0.976, 0.3788], ["Ba", 0.6443, 0.3903, 0.6412], ["O", 0.5082, 0.3103, 0.4151], ["Ba", 0.3227, 0.6342, 0.644], ["O", 0.1673, 0.0303, 0.5402], ["O", 0.211, 0.2493, 0.761], ["Ba", 0.0351, 0.6342, 0.8292], ["O", 0.9706, 0.4703, 0.5264], ["O", 0.8889, 0.5063, 0.6162], ["O", 0.2364, 0.763, 0.6932], ["Ba", 0.394, 0.9212, 0.3047], ["O", 0.8738, 0.9764, 0.4305], ["Ba", 0.4705, 0.5444, 0.5508], ["Ta", 0.1494, 0.8295, 0.7303], ["Ba", 0.0861, 0.8394, 0.4897], ["O", 0.6079, 0.3556, 0.2488], ["O", 0.8602, 0.9247, 0.2379], ["Ba", 0.1011, 0.2923, 0.3621], ["O", 0.6766, 0.1338, 0.709], ["Ba", 0.465, 0.076, 0.4549], ["Ba", 0.9905, 0.4942, 0.6972], ["O", 0.1383, 0.926, 0.6792], ["O", 0.979, 0.2865, 0.444], ["Ta", 0.608, 0.2277, 0.7395], ["Ba", 0.0979, 0.0511, 0.8359], ["O", 0.0731, 0.4543, 0.624], ["O", 0.8938, 0.0383, 0.3397], ["O", 0.4411, 0.0798, 0.7344], ["O", 0.2189, 0.6182, 0.5646], ["Ba", 0.3859, 0.2021, 0.5613], ["O", 0.9914, 0.6875, 0.7402], ["O", 0.4827, 0.8491, 0.8293], ["O", 0.4705, 0.0116, 0.3781], ["O", 0.6515, 0.1104, 0.2752], ["Ba", 0.6672, 0.7451, 0.6574], ["O", 0.2502, 0.3472, 0.5122], ["O", 0.0542, 0.7579, 0.2435], ["Ba", 0.1749, 0.493, 0.4847], ["O", 0.7622, 0.3817, 0.7198], ["O", 0.1248, 0.0941, 0.41], ["Ba", 0.7607, 0.5736, 0.237], ["O", 0.6336, 0.2128, 0.8003], ["Ba", 0.3968, 0.998, 0.8184], ["O", 0.5148, 0.7862, 0.7038], ["O", 0.6329, 0.3126, 0.5076], ["Ba", 0.7007, 0.312, 0.3236], ["O", 0.2623, 0.501, 0.2545], ["O", 0.5679, 0.6018, 0.2588], ["O", 0.0278, 0.3865, 0.7914], ["O", 0.5866, 0.6362, 0.8346], ["O", 0.5857, 0.7843, 0.3774], ["Ba", 0.3944, 0.3582, 0.262], ["O", 0.7747, 0.7635, 0.7317], ["Ba", 0.7485, 0.9187, 0.5524], ["O", 0.2271, 0.2638, 0.8721], ["Ba", 0.3856, 0.4275, 0.4351], ["Ba", 0.8711, 0.144, 0.2659], ["Ba", 0.6643, 0.8375, 0.7828], ["O", 0.855, 0.8101, 0.5217], ["Ba", 0.797, 0.5862, 0.5416], ["O", 0.5227, 0.7646, 0.5924], ["Ba", 0.0289, 0.7371, 0.3337], ["Ba", 0.8319, 0.1742, 0.7869], ["Ba", 0.7394, 0.5635, 0.7612], ["O", 0.0001, 0.2385, 0.7186], ["O", 0.3379, 0.3578, 0.3444], ["O", 0.2236, 0.7953, 0.7837], ["Ba", 0.9703, 0.9819, 0.7233], ["O", 0.2699, 0.4746, 0.8035], ["Ba", 0.4063, 0.3744, 0.8171], ["Ba", 0.347, 0.6931, 0.7605], ["O", 0.021, 0.8207, 0.8749], ["Ba", 0.1021, 0.3636, 0.8755], ["O", 0.8905, 0.0098, 0.8026], ["O", 0.8618, 0.9644, 0.6408], ["Ba", 0.3169, 0.1795, 0.6932], ["O", 0.5475, 0.8563, 0.2634], ["Ta", 0.0397, 0.5558, 0.5794], ["O", 0.1809, 0.6096, 0.8875], ["O", 0.3431, 0.1013, 0.2718], ["Ta", 0.1488, 0.3622, 0.7556], ["O", 0.8464, 0.229, 0.8768], ["Ba", 0.4163, 0.8202, 0.5304], ["Ba", 0.3717, 0.586, 0.3302], ["Ba", 0.0448, 0.1257, 0.4889], ["O", 0.221, 0.6942, 0.3255], ["O", 0.1231, 0.2312, 0.2568], ["Ba", 0.705, 0.7932, 0.3079], ["Ba", 0.6878, 0.3161, 0.8782], ["Ba", 0.0279, 0.8947, 0.6037], ["O", 0.4331, 0.6566, 0.482], ["O", 0.3345, 0.3126, 0.6192], ["O", 0.9105, 0.1519, 0.5599], ["Ba", 0.1114, 0.0129, 0.2476], ["O", 0.7213, 0.2907, 0.4222], ["Ba", 0.3202, 0.144, 0.3584], ["Ba", 0.8047, 0.2347, 0.5053], ["Ba", 0.0733, 0.5287, 0.2703], ["O", 0.7957, 0.5296, 0.8455], ["Ba", 0.7684, 0.6886, 0.8821], ["O", 0.5321, 0.3353, 0.7325], ["O", 0.0523, 0.7157, 0.5664], ["O", 0.1605, 0.9666, 0.7668], ["O", 0.6164, 0.0038, 0.4814], ["O", 0.8861, 0.7989, 0.38], ["Ba", 0.4232, 0.6747, 0.8753], ["O", 0.219, 0.4837, 0.7112], ["O", 0.0872, 0.9713, 0.3312], ["Ba", 0.4708, 0.965, 0.6682], ["Ba", 0.5261, 0.149, 0.2207], ["O", 0.8563, 0.5397, 0.3047], ["O", 0.4832, 0.1569, 0.6286], ["Ba", 0.7106, 0.7371, 0.4429], ["O", 0.9364, 0.335, 0.3226], ["O", 0.2836, 0.8519, 0.4677], ["H", 0.0784, 0.7594, 0.2126], ["H", 0.8242, 0.8981, 0.2084], ["H", 0.1615, 0.3228, 0.253], ["H", 0.5959, 0.95, 0.2655], ["H", 0.3782, 0.2083, 0.8864], ["H", 0.8159, 0.1529, 0.8941], ["H", 0.1754, 0.6452, 0.9157], ["H", 0.0544, 0.8302, 0.9049]]}, "structure_after_r2scan": {"lattice_angstrom": [[12.271, 0.0, 0.0], [-6.135, 10.627, 0.0], [0.0, 0.0, 29.651]], "sites_fractional": [["Mo", 0.2437, 0.683, 0.0479], ["Te", 0.8964, 0.3499, 0.9852], ["Te", 0.8944, 0.3468, 0.1111], ["Mo", 0.3786, 0.9974, 0.0462], ["Te", 0.0615, 0.6795, 0.9926], ["Te", 0.0622, 0.6797, 0.1043], ["Mo", 0.25, 0.1845, 0.0465], ["Te", 0.8976, 0.8504, 0.9857], ["Te", 0.8972, 0.8482, 0.1107], ["Mo", 0.3851, 0.4981, 0.0477], ["Te", 0.0616, 0.1799, 0.9929], ["Te", 0.0638, 0.1797, 0.1025], ["Mo", 0.5618, 0.8697, 0.0474], ["Te", 0.2323, 0.5138, 0.9866], ["Te", 0.2317, 0.5149, 0.1103], ["Mo", 0.5636, 0.3704, 0.0465], ["Te", 0.2268, 0.0133, 0.9833], ["Te", 0.2293, 0.0144, 0.1101], ["Mo", 0.7447, 0.6793, 0.0476], ["Te", 0.3947, 0.3492, 0.9812], ["Te", 0.3975, 0.3483, 0.1115], ["Mo", 0.8748, 0.9994, 0.0483], ["Te", 0.5648, 0.6846, 0.9927], ["Te", 0.5655, 0.6854, 0.1014], ["Mo", 0.7452, 0.1806, 0.0471], ["Te", 0.3936, 0.8473, 0.9831], ["Te", 0.394, 0.8507, 0.1111], ["Mo", 0.8797, 0.5006, 0.0483], ["Te", 0.5627, 0.1835, 0.9916], ["Te", 0.5617, 0.1836, 0.099], ["Mo", 0.0632, 0.8583, 0.0478], ["Te", 0.7311, 0.5172, 0.9833], ["Te", 0.7279, 0.5148, 0.1112], ["Mo", 0.0617, 0.3619, 0.0485], ["Te", 0.729, 0.0158, 0.9832], ["Te", 0.7277, 0.0166, 0.1124], ["O", 0.7989, 0.5465, 0.4465], ["Ba", 0.4453, 0.6837, 0.2134], ["Ba", 0.8418, 0.1556, 0.6553], ["Ba", 0.1204, 0.2998, 0.5887], ["O", 0.2195, 0.5231, 0.3995], ["Ba", 0.9348, 0.4613, 0.4023], ["O", 0.6212, 0.5626, 0.6012], ["O", 0.5773, 0.5059, 0.481], ["Ba", 0.7374, 0.0862, 0.4036], ["Ta", 0.6398, 0.3964, 0.4545], ["Ba", 0.4117, 0.7849, 0.4215], ["O", 0.4285, 0.2006, 0.8682], ["Ta", 0.9708, 0.9854, 0.3807], ["Ba", 0.6173, 0.3806, 0.6423], ["O", 0.4972, 0.3164, 0.4154], ["Ba", 0.312, 0.5925, 0.6489], ["O", 0.1555, 0.0342, 0.5387], ["O", 0.1916, 0.2343, 0.7687], ["Ba", 0.0218, 0.624, 0.8305], ["O", 0.9622, 0.4788, 0.529], ["O", 0.8943, 0.5381, 0.6168], ["O", 0.2192, 0.7465, 0.6962], ["Ba", 0.3931, 0.9396, 0.3072], ["O", 0.8684, 0.9791, 0.4325], ["Ba", 0.4487, 0.5424, 0.5472], ["Ta", 0.1405, 0.8226, 0.732], ["Ba", 0.0744, 0.8396, 0.4891], ["O", 0.6012, 0.3652, 0.2466], ["O", 0.8429, 0.9212, 0.2403], ["Ba", 0.0898, 0.3034, 0.3621], ["O", 0.66, 0.0957, 0.7147], ["Ba", 0.4624, 0.0812, 0.4553], ["Ba", 0.9751, 0.4961, 0.6969], ["O", 0.1233, 0.9153, 0.6817], ["O", 0.9583, 0.2886, 0.4422], ["Ta", 0.5956, 0.2039, 0.7373], ["Ba", 0.1035, 0.05, 0.8381], ["O", 0.0455, 0.4398, 0.6268], ["O", 0.8762, 0.0329, 0.3423], ["O", 0.4279, 0.061, 0.7336], ["O", 0.212, 0.5871, 0.5694], ["Ba", 0.368, 0.2059, 0.5619], ["O", 0.9785, 0.6884, 0.7431], ["O", 0.475, 0.8433, 0.8277], ["O", 0.4862, 0.0195, 0.3797], ["O", 0.6263, 0.1119, 0.2703], ["Ba", 0.6635, 0.7556, 0.6506], ["O", 0.2429, 0.3538, 0.5105], ["O", 0.0277, 0.7565, 0.2375], ["Ba", 0.162, 0.4963, 0.4832], ["O", 0.7424, 0.3473, 0.7085], ["O", 0.1196, 0.1162, 0.4081], ["Ba", 0.7563, 0.5865, 0.237], ["O", 0.6286, 0.2037, 0.7986], ["Ba", 0.3831, 0.9896, 0.8188], ["O", 0.4837, 0.7487, 0.7027], ["O", 0.614, 0.3124, 0.5104], ["Ba", 0.6861, 0.318, 0.3218], ["O", 0.2597, 0.5139, 0.2482], ["O", 0.5627, 0.6109, 0.2556], ["O", 0.9959, 0.3511, 0.8002], ["O", 0.5606, 0.6279, 0.8287], ["O", 0.5654, 0.7269, 0.3819], ["Ba", 0.3828, 0.3721, 0.2606], ["O", 0.7488, 0.7403, 0.7261], ["Ba", 0.7173, 0.9214, 0.5409], ["O", 0.2287, 0.2628, 0.8832], ["Ba", 0.3915, 0.4564, 0.4272], ["Ba", 0.8462, 0.1366, 0.2692], ["Ba", 0.6327, 0.8171, 0.7732], ["O", 0.8474, 0.8056, 0.5277], ["Ba", 0.7833, 0.5816, 0.5453], ["O", 0.5155, 0.8057, 0.599], ["Ba", 0.0304, 0.7521, 0.3293], ["Ba", 0.8046, 0.1342, 0.7958], ["Ba", 0.7239, 0.5449, 0.7558], ["O", 0.972, 0.2018, 0.7293], ["O", 0.3241, 0.3662, 0.3419], ["O", 0.2087, 0.783, 0.7865], ["Ba", 0.9543, 0.9603, 0.7275], ["O", 0.2422, 0.4571, 0.8084], ["Ba", 0.3969, 0.376, 0.8175], ["Ba", 0.3186, 0.6706, 0.7638], ["O", 0.0329, 0.8205, 0.8756], ["Ba", 0.0896, 0.3549, 0.8796], ["O", 0.8654, 0.9525, 0.8152], ["O", 0.871, 0.9707, 0.6481], ["Ba", 0.2997, 0.1634, 0.6969], ["O", 0.5384, 0.851, 0.2761], ["Ta", 0.0381, 0.5596, 0.5821], ["O", 0.1712, 0.5986, 0.8896], ["O", 0.3318, 0.1154, 0.2706], ["Ta", 0.1167, 0.3374, 0.7618], ["O", 0.8247, 0.2205, 0.8817], ["Ba", 0.3635, 0.812, 0.5416], ["Ba", 0.3529, 0.6046, 0.3281], ["Ba", 0.0404, 0.1332, 0.4891], ["O", 0.2089, 0.7026, 0.3155], ["O", 0.0993, 0.2378, 0.2537], ["Ba", 0.6967, 0.7847, 0.3135], ["Ba", 0.6757, 0.3227, 0.8723], ["Ba", 0.0144, 0.8932, 0.6029], ["O", 0.4175, 0.6722, 0.49], ["O", 0.3134, 0.3157, 0.6219], ["O", 0.8918, 0.1455, 0.5586], ["Ba", 0.096, 0.0229, 0.247], ["O", 0.7106, 0.2982, 0.4256], ["Ba", 0.3122, 0.1598, 0.3575], ["Ba", 0.7945, 0.2469, 0.5092], ["Ba", 0.0588, 0.5289, 0.2666], ["O", 0.784, 0.539, 0.8393], ["Ba", 0.7817, 0.7362, 0.8635], ["O", 0.5221, 0.3168, 0.7329], ["O", 0.0907, 0.7314, 0.5666], ["O", 0.1637, 0.9657, 0.7689], ["O", 0.6151, 0.0096, 0.4811], ["O", 0.917, 0.8133, 0.3896], ["Ba", 0.419, 0.6731, 0.8761], ["O", 0.1764, 0.4596, 0.7169], ["O", 0.0782, 0.9851, 0.3297], ["Ba", 0.4527, 0.9389, 0.6662], ["Ba", 0.5071, 0.1606, 0.2169], ["O", 0.845, 0.5506, 0.3069], ["O", 0.4646, 0.1505, 0.631], ["Ba", 0.7276, 0.732, 0.4439], ["O", 0.9143, 0.3337, 0.3228], ["O", 0.2771, 0.8559, 0.4691], ["H", 0.0719, 0.7718, 0.2093], ["H", 0.802, 0.8884, 0.2116], ["H", 0.1427, 0.3288, 0.2485], ["H", 0.5821, 0.9427, 0.2702], ["H", 0.364, 0.209, 0.8846], ["H", 0.7838, 0.1439, 0.8991], ["H", 0.1723, 0.6532, 0.9133], ["H", 0.0612, 0.8208, 0.906]]}, "definitions": "The barrier for holes is the channel's valence edge less the insulator's, and that for electrons is the insulator's conduction edge less the channel's. By our own rule, the glass's valence edge passes over one filled level for every 20 anions, which in oxides usually puts it 0.2 to 0.7 eV under the highest, and with nitrogen can put it further. Its conduction edge passes over up to as many empty levels that are spread over fewer than ten atoms.", "notes_on_the_results": {"why_null": "Most of this design's stacks have no gap, so charge can cross their interfaces and pin the line-up. The mean barriers are left null, as are those of each stack with no gap."}, "run_times": ["r²SCAN and HSE06 on the channel in our DFT code, 2 runs (3 to 12 atoms): 17 to 235 s each on 16 vCPUs (AMD EPYC, Intel Xeon).", "melt, quench and vibrations of the glass with PET-MAD, 6 runs (90 atoms): 777 to 863 s each on 4 vCPUs (Intel Xeon).", "r²SCAN relaxation of the glass in our DFT code, 6 runs (90 atoms): 375 to 624 s each on 16 vCPUs (AMD EPYC).", "levels of the glass in our DFT code, once with HSE06 and twice with dielectric-dependent PBE0, 6 runs (90 atoms): 369 to 792 s each on 16 vCPUs (AMD EPYC, Intel Xeon).", "melt and quench of the film with PET-MAD, 16 runs (135 atoms): 1,082 to 2,100 s each on 4 vCPUs (AMD EPYC, Intel Xeon).", "relaxation of the sheet on the film with PET-MAD and D3, 16 runs (171 atoms): 198 to 643 s each on 4 vCPUs (AMD EPYC, Intel Xeon).", "r²SCAN+rVV10 relaxation of the stack in our DFT code, 16 runs (171 atoms): 162 to 581 s each on 16 vCPUs (AMD EPYC, Intel Xeon)."]}